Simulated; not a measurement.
{"formula": "La6RuIrAu2", "space_group": "P2_1/c", "property": "Mössbauer parameters", "of": {"nucleus": "99Ru"}, "method": {"name": "r²SCAN", "program": "dft", "known_error": "In our tests its isomer shifts missed 11 measured ones by 0.06 mm/s on average, of a range of 1.9."}, "notes": ["The parameters are for atoms at rest. Velocities are for the γ ray of 89.4 keV. The coupling is eQVzz, for the excited level's tabulated quadrupole moment Q of +231 mb (Stone, IAEA, INDC(NDS)-0833, 2021).", "The isomer shift is against Ru metal, from the density at the nucleus by a straight line that is fitted to the measured shifts of 11 sites. Four of those are complex ions, which we calculated in salts of our own choice. We haven't compared this nucleus's calculated couplings with measured ones.", "Spin–orbit coupling is left out, which can move the gradients at and beside Ir and Au. In our tests it moved some heavy elements' by next to nothing, and Bi's in Bi₂Se₃ by over half."], "values": {"sites": {"Ru": {"isomer_shift_mm_per_s": 0.48, "quadrupole_coupling_mm_per_s": 0.25, "Vzz_1e21_V_per_m2": 3.19, "asymmetry": 0.59, "Vzz_axis": "at 12° to its shortest bond (to La)"}}}, "structure": {"cell": {"a": 7.164, "b": 7.877, "c": 12.965, "beta": 123.33}, "sites": [["La", "4e", 0.1112, 0.0365, 0.248], ["La", "4e", 0.2475, 0.6877, 0.0681], ["La", "4e", 0.3822, 0.1837, 0.0676], ["Ru", "2a", 0, 0, 0], ["Ir", "2d", 0.5, 0, 0.5], ["Au", "4e", 0.2969, 0.1034, 0.7508]], "relaxed_in": "r²SCAN", "starting_structure": "a calculated one from the Alexandria database"}, "ground_state": {"method": "r²SCAN", "program": "dft", "energy_above_hull_meV_per_atom": 29, "magnetic_order": "none"}, "notes_on_the_results": {"notes": ["By Löwdin's projections, Ru's d orbitals hold 7.58 electrons, and dxy + dx²−y² − (dxz + dyz)/2 − dz² is +0.02, with z along the axis of Vzz. These counts move charge from anions to cations, so they compare only between sites with like neighbours, and to about 0.03 electron. A positive imbalance makes Vzz more positive, but uneven p orbitals, which aren't counted, often outweigh it."]}, "run_times": {"this_property": ["r²SCAN single point with electric field gradients, 2 runs (20 atoms): 41 s (150 k-points) and 2.2 min (288 k-points) on 16 vCPUs (Intel Xeon).", "r²SCAN single point (20 atoms, 150 k-points): 58 s on 16 vCPUs (AMD EPYC).", "Together these used 61 vCPU-minutes."]}}